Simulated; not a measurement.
{"formula": "ZrTi2N4", "space_group": "Cmcm", "property": "vacancy", "of": {"defect": "Ti vacancy", "charge": 0}, "method": {"name": "r²SCAN supercell, relaxed in a fixed cell", "program": "dft", "known_error": "In 25 pure metals the vacancy's energy was 0.3 eV from the measured one on average and up to 1.1 eV off; no alloy or metallic compound was checked, and of magnetic compounds only two oxides, whose O vacancies were 0.3 and 0.9 eV too high."}, "notes": ["It is in a supercell of 98 atoms that repeats every 9.8 Å.", "In the compound the chemical potential of Ti is at most its element's, and wherever it is lower, the vacancy costs less by as much."], "caution": "Some of these results are doubtful; see the notes after them.", "values": {"formation_energy_with_its_atom_put_in_its_element_eV": 8.56, "the_same_with_no_atom_moved_eV": 12.35, "element_as": "ω-Ti (space group P6/mmm, lower in r²SCAN than its usual form)", "change_of_net_moment_muB": 0.0}, "structure": {"cell": {"a": 2.979, "b": 9.775, "c": 9.973}, "sites": [["Zr", "4c", 0, 0.1143, 0.25], ["Ti", "8f", 0, 0.3679, 0.0696], ["N", "4a", 0, 0, 0], ["N", "4c", 0, 0.4573, 0.25], ["N", "8f", 0, 0.2681, 0.6177]], "relaxed_in": "r²SCAN", "starting_structure": "a calculated one from the Alexandria database"}, "ground_state": {"method": "r²SCAN", "program": "dft", "energy_above_hull_meV_per_atom": 12, "magnetic_order": "none"}, "notes_on_the_results": {"notes": ["Relaxing moves the nearest atoms: 6 N by between 0.84 Å inwards and 0.16 Å outwards. That counts only the distance from the site, and the whole move is up to 2.01 Å. The distances that shorten by 0.4 Å or more, to under 3.6 Å, are 2 N–N from 2.97 to 1.30 Å, 1 N–Ti from 3.70 to 2.73 Å, 1 N–Ti from 4.69 to 3.04 Å, 1 N–Zr from 4.96 to 3.29 Å, 1 N–Zr from 3.96 to 3.44 Å, 1 N–Zr from 4.80 to 3.46 Å and 4 more, which may include new bonds.", "The defect shifts the Fermi level of so small a cell, so the energy can lie 0.5 eV above a lone defect's.", "A learned potential (PET-OMat) gave DFT its first guess. It also pushed the atoms around this vacancy to look for other minima, and the lowest that it reached in that way led DFT to the form that counts. Such a search can miss a still lower one. Also relaxed: the same site from the undistorted crystal, 0.78 eV higher (its largest move is N's 0.61 Å and its shortest new contact is N–N at 1.49 Å). That comparison is only on the relaxation's coarser k-points.", "The remaining notes are on the crystal's structure and ground state.", "The ground state's bands, in r²SCAN, touch or overlap only slightly, and that functional can close a real gap."]}, "run_times": {"this_property": ["The learned potential PET-OMat, relaxations of a supercell with a vacancy (97 atoms, 1 defect position): 64 s on 16 vCPUs (AMD EPYC).", "r²SCAN relaxation in a fixed cell, 3 runs (3×3×3 k-mesh): from 3.0 min (97 atoms, 8 steps) to 6.4 min (97 atoms, 14 steps) on 16 vCPUs (Intel Xeon), summing to 12 min.", "r²SCAN single point, 6 runs (97 atoms): from 84 s (3×3×3 k-mesh) to 9.2 min (144 k-points) on 16 vCPUs (Intel Xeon), summing to 25 min.", "r²SCAN single point, 2 runs (14 atoms): 76 s (189 k-points) and 95 s (1,008 k-points) on 4 vCPUs.", "Together these used 10 vCPU-hours.", "Its runs, timed or not, include those on the perfect crystal, but not any shared ones behind its element's energy."]}}